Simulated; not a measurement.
{"series": "Loss of OH from MMe2(OH)2 as a radical, in the gas", "what_changes": "the central atom, M", "about": "These values are gathered from the members' own records, and the series may have further members that aren't given here. A pair of members is compared in the methods that have both. The methods disagree on it if two put it in opposite orders, each by more than any stated margin, and it's otherwise too close to tell if one is within that margin. Signs are counted likewise. A percentage is null where the mean size is within the margin. Agreement between methods doesn't show that they're right.", "quantities": [{"quantity": "the reaction's enthalpy at 298 K, in kJ/mol", "methods_and_checks": ["Single points, in Gaussian bases, on PBE0-D3(BJ) structures, with shared vibrational and spin–orbit terms. CCSD(T) is in a triple-zeta basis, with MP2's correction to quadruple zeta. A member may never have been made. The check that follows covers only the members that are marked as within it. On 36 measured main-group bond enthalpies (nearly all to H, halogens or alkyls, and none of them to Ga or In), ωB97M-V is off by a mean of 10 kJ/mol (3.1%), and passes the marks that were set beforehand."], "members": [{"member": "SiMe2(OH)2", "ωB97M-V": 565.3, "PBE0-D3(BJ)": 536.4, "r²SCAN-D4": 537.0, "ωB97M(2)": 564.4, "CCSD(T)": 561.9}, {"member": "GeMe2(OH)2", "ωB97M-V": 447.5, "PBE0-D3(BJ)": 435.0, "r²SCAN-D4": 433.1, "ωB97M(2)": 457.2, "CCSD(T)": 456.2}, {"member": "SnMe2(OH)2", "ωB97M-V": 396.4, "PBE0-D3(BJ)": 382.7, "r²SCAN-D4": 380.8, "ωB97M(2)": 403.9, "CCSD(T)": 401.5}], "agreement": {"margin": 4.0, "all methods": {"on_each_member's_sign": {"agree": 3, "disagree": 0}, "on_each_pair's_order": {"agree": 3, "disagree": 0}}, "PBE0-D3(BJ) against ωB97M-V": {"on_each_member's_sign": {"agree": 3, "disagree": 0}, "on_each_pair's_order": {"agree": 3, "disagree": 0}, "mean_difference": -18.4, "mean_absolute_difference_as_percent_of_the_mean_size": 3.9, "mean_absolute_difference_in_changes_between_members_as_percent_of_their_mean_size": 9.7}, "r²SCAN-D4 against ωB97M-V": {"on_each_member's_sign": {"agree": 3, "disagree": 0}, "on_each_pair's_order": {"agree": 3, "disagree": 0}, "mean_difference": -19.4, "mean_absolute_difference_as_percent_of_the_mean_size": 4.1, "mean_absolute_difference_in_changes_between_members_as_percent_of_their_mean_size": 8.2}, "ωB97M(2) against ωB97M-V": {"on_each_member's_sign": {"agree": 3, "disagree": 0}, "on_each_pair's_order": {"agree": 3, "disagree": 0}, "mean_difference": 5.43, "mean_absolute_difference_as_percent_of_the_mean_size": 1.3, "mean_absolute_difference_in_changes_between_members_as_percent_of_their_mean_size": 6.3}, "CCSD(T) against ωB97M-V": {"on_each_member's_sign": {"agree": 3, "disagree": 0}, "on_each_pair's_order": {"agree": 3, "disagree": 0}, "mean_difference": 3.47, "mean_absolute_difference_as_percent_of_the_mean_size": 1.2, "mean_absolute_difference_in_changes_between_members_as_percent_of_their_mean_size": 7.2}}}, {"quantity": "the length of the bond that breaks, in Å", "methods_and_checks": ["Relaxed in PBE0-D3(BJ), in the DFT code. On 33 measured gas-phase bond lengths, PBE0-D3(BJ) is off by a mean of 0.009 Å (0.5%), and passes the marks that were set beforehand."], "members": [{"member": "SiMe2(OH)2", "PBE0-D3(BJ)": 1.653}, {"member": "GeMe2(OH)2", "PBE0-D3(BJ)": 1.782}, {"member": "SnMe2(OH)2", "PBE0-D3(BJ)": 1.976}]}]}